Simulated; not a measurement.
{"formula": "ScZrInGa", "space_group": "P4mm", "property": "a calculation that gave no result", "of": {"calculation": "magnetocrystalline anisotropy", "settings": {"functional": "r2SCAN", "self-consistent": false}}, "method": {"name": "magnetocrystalline anisotropy, for the crystal as relaxed in r²SCAN", "program": "dft"}, "notes": ["The remaining notes are on the crystal's structure and ground state.", "r²SCAN can give a metal moments that are too large, or that the real one lacks, and can choose the wrong order."], "caution": "The crystal's structure or ground state is in some doubt; see the notes after the results.", "structure": {"cell": {"a": 3.087, "c": 8.524}, "sites": [["Sc", "1a", 0, 0, 0], ["Zr", "1a", 0, 0, 0.4568], ["In", "1b", 0.5, 0.5, 0.7285], ["Ga", "1b", 0.5, 0.5, 0.2263]], "relaxed_in": "r²SCAN", "starting_structure": "a calculated one from the Alexandria database"}, "ground_state": {"method": "r²SCAN", "program": "dft", "energy_above_hull_meV_per_atom": 93, "magnetic_order": "ferromagnetic", "kind_of_order_is_decided_in_this_method": false}, "notes_on_the_results": {"notes": ["The anisotropy is not settled, since the spins' response to spin–orbit coupling could not be solved.", "The remaining notes are on the crystal's structure and ground state.", "The magnetic order is undecided, since the lowest states are too close to rank with confidence."]}, "run_times": {"this_calculation": ["r²SCAN single point with force-theorem magnetic anisotropy, stopped by an error (4 atoms, 432 k-points, spin-polarised): 19 s on 16 vCPUs (AMD EPYC)."]}}